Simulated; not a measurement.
{"formula": "CsMgH3", "space_group": "Pmmn", "property": "relaxed structure and formation energy", "method": {"name": "r²SCAN", "program": "dft", "known_error": "On compounds other than oxides and halides in our tests, it missed measured formation enthalpies by 0.06 eV per atom and volumes by 1.6% on average. Its competing phases and elements may have used any of our builds. Put on one zero, their energies agreed within 0.13 meV per atom in nine of ten, but about one magnetic run in fifty ended in another state."}, "notes": ["A learned potential took the relaxation's first steps, and DFT finished it. No distortion of lower symmetry was looked for, except any that an order of spins or orbitals brings, so the crystal may be unstable against one.", "The hull is built from a list of measured and predicted phases of these elements, in the same method. Most of those were relaxed by a learned potential and then loosely by DFT, which in a few left the potential's cell as it was.", "The formation energy leaves out zero-point energy, which matters with so much hydrogen.", "A label such as Cs1 counts that element's sites, in the structure's order.", "The formation energy is relative to bcc Cs, hcp Mg and H₂ molecules.", "The gap in r²SCAN is typically 20 to 30% too narrow, by our tests."], "structure": {"origin_choice": 2, "cell": {"a": 6.112, "b": 9.944, "c": 8.55}, "sites": [["Cs", "2a", 0.25, 0.25, 0.1802], ["Cs", "4e", 0.25, 0.0261, 0.662], ["Mg", "2b", 0.25, 0.75, 0.3629], ["Mg", "4e", 0.25, 0.6103, 0.0723], ["H", "2b", 0.25, 0.75, 0.9053], ["H", "4c", 0, 0, 0], ["H", "4e", 0.25, 0.5522, 0.2915], ["H", "4f", 0.5161, 0.25, 0.4971], ["H", "4f", 0.5497, 0.25, 0.8342]], "relaxed_in": "r²SCAN", "before_relaxation": {"source": "a measured one, of the deuterated compound, from the Crystallography Open Database", "space_group": "Pmmn", "origin_choice": 2, "cell": {"a": 6.122, "b": 9.973, "c": 8.556}, "sites": [["Cs", "2a", 0.25, 0.25, 0.182], ["Cs", "4e", 0.25, 0.024, 0.665], ["Mg", "2b", 0.25, 0.75, 0.358], ["Mg", "4e", 0.25, 0.608, 0.067], ["H", "2b", 0.25, 0.75, 0.902], ["H", "4c", 0, 0, 0], ["H", "4e", 0.25, 0.55, 0.3], ["H", "4f", 0.51, 0.25, 0.494], ["H", "4f", 0.547, 0.25, 0.835]]}}, "values": {"formation_energy_eV_per_atom": -0.338, "energy_above_hull_meV_per_atom": 0, "cohesive_energy_eV_per_atom": 2.22, "band_gap_eV": 3.51, "gap_is_direct": false, "least_direct_gap_eV": 3.59, "density_g_per_cm3": 3.07, "volume_Å3_per_atom": 17.32, "magnetic_order": "none", "dimensions_of_bonding": 3, "is_polar": false, "nearest_neighbours_Å": {"Mg–H": 1.86, "Cs–H": 3.09}, "neighbours": {"Cs1 and Cs2": "12 H at 3.09 to 3.48 Å [distorted CsH₁₂ anticuboctahedron]", "Mg1 and Mg2": "6 H at 1.86 to 2.08 Å [MgH₆ octahedron, uneven bonds, angles 72 to 101°]", "H1 and H3": "2 Mg at 1.96 to 2.06 Å (88 to 90° apart) and 4 Cs at 3.09 to 3.44 Å", "H2": "2 Mg at 1.98 Å (180° apart) and 4 Cs (2 at 3.28 and 2 at 3.30 Å)", "H4": "1 Mg at 1.86 Å and 5 Cs (2 at 3.10, 1 at 3.16 and 2 at 3.38 Å)", "H5": "3 Mg (2 at 2.02 and 1 at 2.08 Å) and 3 Cs (2 at 3.24 and 1 at 3.48 Å)"}, "shortest_distances_of_other_pairs_Å": {"Mg–Mg": 2.78, "Cs–Mg": 3.7}, "lowest_mixture_of_other_formulas": [{"formula": "Cs4Mg3H10", "space_group": "Cmce", "share_of_atoms": 0.85, "formation_energy_eV_per_atom": -0.346, "structure_is_from": "the Materials Project"}, {"formula": "MgH2", "space_group": "P4_2/mnm", "share_of_atoms": 0.15, "formation_energy_eV_per_atom": -0.265, "structure_is_from": "the Materials Project"}], "energy_above_that_mixture_meV_per_atom": -4}, "measured": ["Measured at an unlisted temperature: a = 6.122 Å, b = 9.973 Å and c = 8.556 Å (Renaudin et al., Journal of Alloys and Compounds, 2003; COD 1532046). That crystal had deuterium in place of hydrogen. The relaxed volume is 0.5% smaller. In the measured cell, the relaxed fractional coordinates put every atom within 0.08 Å of its measured place."], "notes_on_the_results": {"notes": ["Through its 6 H, Mg1 shares faces with 2 Mg. Through its 6 H, Mg2 shares faces with 2 Mg, and corners with 2 Mg (Mg–H–Mg 180°). That count leaves out Cs.", "Another structure of this formula, a measured one (COD 1531173) in space group R-3m, lies 3 meV per atom above the crystal, which counts as a tie, and its volume is about 4% smaller.", "The relaxed crystal is itself among the listed phases, one from the Materials Project, and the Materials Project or the COD lists a sample in its space group.", "No moments survive from a start with parallel spins.", "The band gap is indirect, from Γ to the zone-boundary point k = (0, 0, 0.5). The least direct gap lies at the zone-boundary point k = (0, 0, 0.5). Here k is in the reciprocal axes of the conventional cell."]}, "run_times": {"relaxation_and_ground_state": ["The learned potential PET-MAD, first guess at the structure, which DFT may not use (30 atoms): 10 s on 4 vCPUs (Intel Xeon).", "r²SCAN single point, 2 runs (30 atoms): 15 s (24 k-points, spin-polarised) and 17 s (72 k-points) on 4 vCPUs (Intel Xeon 6975P-C).", "r²SCAN relaxation (30 atoms, 24 k-points, 5 steps): 8 s on 16 vCPUs (AMD EPYC).", "r²SCAN single point with band energies (30 atoms, 24 k-points, bands at 58 k-points): 3 s on one H100 GPU.", "r²SCAN single point with band energies (30 atoms, 24 k-points, bands at 8 k-points): 10 s on 4 vCPUs (Intel Xeon 6975P-C).", "Together these used 5.6 vCPU-minutes and 3 s of an H100."]}}